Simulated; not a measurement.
{"molecule": "Mn(MeCp)", "what": "The cross section and rate for the ionisation of (methylcyclopentadienyl)manganese by electrons, with its polarisability, in the gas", "formula": "C6H7Mn", "ligands": {"MeCp": "methylcyclopentadienyl"}, "about": "Each species is calculated as one molecule in vacuum, in its lowest form found. Molecules are chosen to fill series, and some have never been made.", "series": ["The ions of M(MeCp), in the gas", "The ions of MnX, in the gas", "The ions of Mn(MeCp)(CO)ₙ, in the gas"], "method": {"structure": "The lowest form found of the neutral, a septet, from starts that the learned potential OrbMol-v2 proposed. It was relaxed in ωB97X-D3(BJ), in PySCF.", "cross_section": "The binary-encounter-Bethe (BEB) model of Kim and Rudd (Phys. Rev. A 50, 3954), a formula with no fitted constant, on the binding and kinetic energies of Hartree–Fock orbitals from PySCF 2.15.1. Those are in def2-TZVP. The level with the largest share (99%) of the orbital that ωB97X-D3(BJ)'s ion lacks is moved to ωB97M-V's vertical ionisation energy, as is any that lies above that, and the others keep Hartree–Fock's energies, which are often too deep. The rates depend strongly on those levels, so they're rougher than the peak. It's the total over all the ions that a collision gives, but leaves out excitation followed by autoionisation. Orbitals of like energies are listed together. Atoms beyond Ne have that basis uncontracted, and SBKJC core potentials, after Huo and Kim (Chem. Phys. Lett. 319, 576). Ionisation from those cores is left out.", "on_G₀W₀'s_levels": "The same sum, on ωB97X-D3(BJ)'s orbitals in that basis, with their binding energies from PySCF's G₀W₀ (density-fitted, by analytic continuation), and with no level moved. Each estimates a band of the photoelectron spectrum, without spin–orbit coupling, though beyond about 20 eV a real band often breaks up into satellites. Levels that DFT puts deeper than 40 eV only keep DFT's energies, and are marked so. A level's make-up is Löwdin's, in the free atoms' orbitals. Each spin has levels of its own, which only roughly stand for the ion's multiplets.", "dipole_and_polarisability": "ωB97M-V without its VV10 term, in PySCF, with all electrons in x2c-TZVPPall and diffuse functions. The polarisability is the electronic part alone, from the dipole in small static fields."}, "checks_against_measurements": ["On 1 measured peak cross section of a transition metal's compound, BEB on Hartree–Fock's levels is off by 0.30 Å² (2.0%), but that is too few to judge. BEB on G₀W₀'s levels is off by 9.7%.", "The rates, and the cross sections away from the peak, aren't checked.", "On 23 measured first photoelectron bands of transition metals' compounds (mostly closed shells), G₀W₀ is off by a mean of 0.25 eV (2.6%) and at most 0.7 eV, which passes the limit of 5% that was set beforehand. Their deeper levels aren't checked.", "On 16 measured polarisabilities (of hydrides, halides, three metallocenes and OsO4), ωB97M-V is off by a mean of 0.31 Å³ (3.6%), which passes the limit of 6% that was set beforehand, as do its trends. It had no case like this one, so this counts as unchecked."], "vertical_ionisation_energy_eV": {"ωB97M-V": 6.69, "PBE0-D3(BJ)": 6.79, "r²SCAN-D4": 6.94, "B2GP-PLYP-D3(BJ)": 6.81, "CCSD(T)": 6.95}, "Hartree–Fock_orbitals_[binding_eV,kinetic_eV,electrons]": [[7.0, 12.6, 1, "moved to the ionisation energy"], [8.2, 34.2, 1], [8.5, 32.0, 2], [8.8, 29.4, 1], [13.5, 35.8, 2], [14.0, 39.3, 2], [14.1, 26.0, 1], [14.1, 33.0, 1], [14.6, 42.2, 2], [14.7, 34.9, 2], [15.7, 28.5, 2], [15.8, 46.8, 1], [15.9, 24.3, 1], [16.7, 170.4, 1], [16.8, 155.4, 4], [18.4, 30.6, 1], [18.5, 41.5, 1], [19.6, 34.5, 2], [20.2, 35.6, 2], [24.5, 39.4, 2], [26.0, 41.0, 2], [27.6, 37.9, 2], [31.9, 37.8, 2], [60.1, 92.1, 3], [74.7, 94.7, 3], [99.1, 50.3, 1], [111.3, 51.2, 1], [305.6, 435.9, 12]], "BEB_cross_section_Å²": {"8 eV": 0.39, "10 eV": 1.54, "12 eV": 2.73, "15 eV": 4.35, "20 eV": 7.67, "30 eV": 12.5, "50 eV": 16.4, "70 eV": 17.1, "100 eV": 16.5, "200 eV": 13.1, "500 eV": 7.82, "1000 eV": 4.78}, "its_peak": {"eV": 71, "Å²": 17.1}, "BEB_rate_coefficient_for_Maxwellian_electrons_m³_per_s": {"kT = 2 eV": {"value": 1.6e-15, "with_the_methods'_highest_and_lowest_ionisation_energies": [1.5e-15, 1.6e-15]}, "kT = 3 eV": {"value": 7.8e-15, "with_the_methods'_highest_and_lowest_ionisation_energies": [7.3e-15, 7.8e-15]}, "kT = 5 eV": {"value": 3.4e-14, "with_the_methods'_highest_and_lowest_ionisation_energies": [3.3e-14, 3.4e-14]}, "kT = 10 eV": {"value": 1.4e-13, "with_the_methods'_highest_and_lowest_ionisation_energies": [1.4e-13, 1.4e-13]}}, "on_G₀W₀'s_levels": {"G₀W₀_levels_[binding_eV,kinetic_eV,electrons,make-up]": [[6.9, 14.5, 1, "86% Mn 4s"], [8.1, 47.0, 1, "86% C 2p"], [8.3, 48.0, 1, "89% C 2p"], [8.6, 36.1, 1, "86% C 2p"], [8.8, 34.6, 1, "91% C 2p"], [11.9, 153.8, 1, "85% Mn 3d"], [12.2, 137.9, 2, "74% Mn 3d, 22% C 2p"], [12.3, 82.2, 1, "50% C 2p, 33% Mn 3d"], [12.3, 160.8, 1, "91% Mn 3d"], [12.4, 36.3, 1, "73% C 2p, 25% H 1s"], [12.6, 123.0, 1, "64% Mn 3d, 24% C 2p"], [12.8, 39.3, 1, "87% C 2p"], [12.9, 50.7, 1, "77% C 2p"], [13.0, 27.2, 1, "78% C 2p"], [13.5, 35.8, 2, "72% C 2p, 24% H 1s"], [13.5, 47.9, 2, "64% C 2p"], [13.7, 53.5, 1, "58% C 2p, 24% H 1s"], [14.6, 24.8, 1, "76% C 2p"], [14.6, 28.4, 3, "66% C 2p, 26% H 1s"], [16.7, 33.2, 2, "62% C 2p, 21% H 1s"], [17.6, 32.9, 2, "52% C 2p, 25% H 1s"], [18.0, 35.8, 2, "51% C 2p, 23% C 2s"], [21.3, 40.3, 2, "46% C 2s, 30% C 2p"], [22.3, 41.7, 2, "55% C 2s, 30% C 2p"], [23.8, 38.5, 2, "57% C 2s, 23% C 2p"], [26.8, 38.4, 2, "66% C 2s, 24% C 2p"], [55.3, 92.1, 3, "100% Mn 3p", "DFT's"], [61.9, 94.2, 3, "100% Mn 3p", "DFT's"], [88.2, 50.2, 1, "99% Mn 3s", "DFT's"], [94.3, 51.0, 1, "99% Mn 3s", "DFT's"], [279.6, 435.5, 12, "99% C 1s", "DFT's"]], "BEB_cross_section_Å²": {"8 eV": 0.265, "10 eV": 1.28, "12 eV": 2.33, "15 eV": 4.37, "20 eV": 8.25, "30 eV": 13.7, "50 eV": 18.0, "70 eV": 18.8, "100 eV": 18.3, "200 eV": 14.7, "500 eV": 8.77, "1000 eV": 5.37}, "its_peak": {"eV": 72, "Å²": 18.8}, "BEB_rate_coefficient_for_Maxwellian_electrons_m³_per_s": {"kT = 2 eV": 1.4e-15, "kT = 3 eV": 7.3e-15, "kT = 5 eV": 3.5e-14, "kT = 10 eV": 1.5e-13}, "agreement": "Its first level, at 6.95 eV, is 4% above ωB97M-V's vertical ionisation energy. Its peak is 10% above that on Hartree–Fock's levels, and its rate at kT = 3 eV is 7% below theirs."}, "in_ωB97M-V": {"dipole_moment_D": 0.52, "mean_polarisability_Å³": 16.4}, "atoms_in_ωB97X-D3(BJ)_Å": "Mn 0.000 0.000 0.000; C 2.337 -0.430 -0.220; C 1.959 -0.876 1.080; C 2.493 -0.362 2.390; C 1.037 -1.948 0.906; C 0.858 -2.170 -0.490; C 1.662 -1.230 -1.187; H 3.041 0.376 -0.432; H 1.755 -0.477 3.198; H 2.763 0.703 2.324; H 3.399 -0.916 2.687; H 0.567 -2.515 1.711; H 0.220 -2.930 -0.942; H 1.752 -1.139 -2.270", "run_times": ["ωB97X-D3(BJ) relaxations of a neutral species, with its vibrations, and its single points in four functionals and with spin–orbit coupling, and its ions at that structure, its Hartree–Fock orbitals and its dipole in small fields, in PySCF (14 atoms): 898 s on 8 vCPUs (AMD EPYC).", "ωB97X-D3(BJ) single points of a neutral and its cation, with the neutral's Hartree–Fock orbitals and G0W0 levels, in PySCF (14 atoms): 274 s on 4 vCPUs (AMD EPYC)."]}